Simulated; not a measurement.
{"formula": "Cs2NpBr6", "space_group": "Fm-3m", "property": "electric field gradients and quadrupole couplings", "method": {"name": "r²SCAN+U (U = 1 eV on Np)", "program": "dft", "known_error": "In our tests on 74 crystals, none a known magnet or with a U, 83 quadrupole couplings lay typically 10% from the measured ones, but small ones can be far off, and in four salts with nearly degenerate d orbitals Fe's Mössbauer splittings were mostly 1.6 to 3 times too large."}, "notes": ["The gradients are for atoms at rest. Vzz is the tensor's principal value of largest size. A coupling is the size of eQVzz/h, for the isotope's tabulated quadrupole moment Q (Stone, IAEA, INDC(NDS)-0833, 2021).", "Spin–orbit coupling is left out, which can move the gradients at and beside Np. In our tests it moved some heavy elements' by next to nothing, and Bi's in Bi₂Se₃ by over half.", "The gradients are those of the magnetic state, whose order, uneven filling of the orbitals or slight distortion can give a site a gradient or an asymmetry that the structure's symmetry forbids. Where it makes a site's atoms differ, the largest is given. An NQR line leaves out the hyperfine field of that order, which would split it.", "The remaining notes are on the crystal's structure and ground state.", "One compound that might be among its lowest competing phases, CsNp₂Br₇ (structure by analogy, space group Pnma, with 40 atoms in its primitive cell), went uncalculated, so the energy above the hull may be too low.", "The ground state's moments on neptunium are the spins alone, without the orbital moments that spin–orbit coupling brings. The real moments on neptunium, and their order, may be quite different, or they may vanish.", "With spin–orbit coupling a gap in r²SCAN+U is usually too narrow, so it needn't be nearer the real one than the gap without.", "r²SCAN+U can choose the wrong magnetic order, or give one to a crystal that really has none."], "caution": "The crystal's structure or ground state is in some doubt; see the notes after the results.", "structure": {"cell": {"a": 11.193}, "sites": [["Cs", "8c", 0.25, 0.25, 0.25], ["Np", "4a", 0, 0, 0], ["Br", "24e", 0.2473, 0, 0]], "relaxed_in": "r²SCAN+U (U = 1 eV on Np)", "starting_structure": "a calculated one from the Materials Project"}, "values": {"sites": {"Cs": {"Vzz_1e21_V_per_m2": 0.0}, "Np": {"Vzz_1e21_V_per_m2": null}, "Br": {"Vzz_1e21_V_per_m2": 7.96, "asymmetry": 0.0, "Vzz_axis": "along ⟨100⟩ (towards a neighbouring Np)", "isotope": "79Br", "quadrupole_coupling_size_MHz": 59.4, "highest_NQR_line_MHz": 29.7}}}, "ground_state": {"method": "r²SCAN+U", "program": "dft", "energy_above_hull_meV_per_atom": 0, "magnetic_order": "antiferromagnetic"}, "notes_on_the_results": {"notes": ["In 10²¹ V/m², Vzz comes out as +0.02 (asymmetry 0.00) at Np. That isn't given as a value, since the f shell may be partly filled, and this calculation can't be relied on for which of its orbitals are filled.", "Among the atoms of Br, Vzz lies along 3 different directions.", "By Löwdin's projections, Br's p orbital along the axis of Vzz holds 1.70 electrons, and the two across it 1.81 each on average. These counts move charge from anions to cations, so they compare only between sites with like neighbours, and to about 0.03 electron. In our tests an imbalance of under 0.2 electron followed the gradient poorly.", "The remaining notes are on the crystal's structure and ground state.", "The crystal's relaxation began in space group I4/mmm with 9 atoms in the primitive cell, and ended within 0.03 Å of the higher symmetry of space group Fm-3m.", "The spins lie 7.9 Å or more apart and hardly couple, so they would be paramagnetic at all but the lowest temperatures.", "The electrons with a U may settle in several states, and this is the lowest that a search found in this cell."]}, "run_times": {"this_property": ["r²SCAN+U single point with electric field gradients (18 atoms, 64 k-points, spin-polarised): 18 s on 16 vCPUs (AMD EPYC).", "r²SCAN+U single point (18 atoms, 64 k-points, spin-polarised): 22 s on 16 vCPUs (AMD EPYC).", "Together these used 11 vCPU-minutes."]}}